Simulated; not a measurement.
{"formula": "SnO2", "space_group": "P4_2/mnm", "property": "the gap, split-off energies, and Rashba and valley splittings of an insulator", "method": {"name": "a study of the band edges with spin–orbit coupling, starting from the crystal as relaxed in r²SCAN", "program": "dft", "settings": {"functional": "r2SCAN"}, "run_in": "r²SCAN with spin–orbit coupling", "as_run": ["The DFT code calculated the crystal again in r²SCAN with spin–orbit coupling, self-consistently and with no atom moved."], "in_general": "The DFT code finds the band edges self-consistently with spin–orbit coupling, on the ground state's structure. A Rashba or other linear coefficient is half the slope at which the spins' branches part, from where time reversal joins them. In r²SCAN, split-off energies lie typically 5% under the measurements in Carrier and Wei (arXiv:cond-mat/0403409). One giant Rashba splitting matches Sakano's photoemission (arXiv:1205.3005). The gaps are too narrow. The DFT code gives the levels and spins. Our own scripts take their differences and slopes, and take the crystal field out of a split-off energy by Hopfield's model."}, "notes": ["The DFT code calculated the crystal again in r²SCAN with spin–orbit coupling, self-consistently and with no atom moved.", "The crystal has an inversion, which with time reversal keeps every level twofold, so no band's spins are split."], "structure": {"cell": {"a": 4.76, "c": 3.201}, "sites": [["Sn", "2a", 0, 0, 0], ["O", "4f", 0.3059, 0.3059, 0]], "relaxed_in": "r²SCAN", "starting_structure": "a measured one from the Crystallography Open Database"}, "values": {"band_gap_with_spin–orbit_coupling_in_r²SCAN_in_eV": 1.77, "split-off_energy_of_the_valence_edge_in_r²SCAN_in_eV": null, "spin_splitting_at_the_valence_edge_in_r²SCAN_in_meV": 0, "linear_coefficient_of_the_valence_edge's_spin_splitting_in_r²SCAN_in_eV_Å": 0, "share_of_Rashba's_pattern_in_the_valence_edge's_spins_in_r²SCAN_in_%": 0, "share_of_the_valence_edge's_spins_on_one_axis_in_r²SCAN_in_%": null, "overall_share_of_the_valence_edge's_spins_on_one_axis_in_r²SCAN_in_%": null, "split-off_energy_of_the_conduction_edge_in_r²SCAN_in_eV": null, "spin_splitting_at_the_conduction_edge_in_r²SCAN_in_meV": 0, "linear_coefficient_of_the_conduction_edge's_spin_splitting_in_r²SCAN_in_eV_Å": 0, "share_of_Rashba's_pattern_in_the_conduction_edge's_spins_in_r²SCAN_in_%": 0, "share_of_the_conduction_edge's_spins_on_one_axis_in_r²SCAN_in_%": null, "overall_share_of_the_conduction_edge's_spins_on_one_axis_in_r²SCAN_in_%": null, "valley_splitting_of_the_valence_edge_in_r²SCAN_in_meV": 0}, "notes_on_the_results": {"notes": ["Band gap with the coupling: 1.77 eV, direct, at Γ, against 1.77 eV without it.", "Without the coupling, neither edge is a threefold level that lies clear of the other bands, so no split-off energy is given."]}, "run_times": {"this_calculation": ["r²SCAN+SOC single point with band energies (6 atoms, 175 k-points, with a search for the band edges over many further k-points): 8 s on 16 vCPUs (Intel Xeon)."]}}